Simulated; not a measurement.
{"formula": "C2H14F2Fe2N2O10S2", "space_group": "P-1", "property": "orbital make-up of the electronic states", "method": {"name": "r²SCAN+U+rVV10 (U = 2.5 eV on Fe), with Löwdin's projections of the states", "program": "our DFT code", "known_error": "In our tests on eleven compounds of Cr to Ni, VASP's U, which acts on other orbitals than our DFT code's, gave the d states 1 to 9 points more of the valence edge, in one made the lowest empty state another band's, and moved the d states' centre up by up to 0.4 eV and the anion's p down by up to 0.6 in the five where those were compared, while another choice of orbitals often changes a share by 10 to 60% of itself."}, "notes": ["Our DFT code projects the states on free atoms' orbitals, made orthogonal by Löwdin's method, and our own script averages over energy, so counts and shares are approximate.", "A shell's centre is the mean energy of the middle 80% of its filled states, over all its element's atoms, and its marks are the means around their 10% and 90% points. Its count includes its share of the bonds, so a formally empty shell has one too.", "Energies are from the valence-band top, and states are counted down to −12 eV. A shell may have gaps between its marks, so its centre is a mean and needn't be a level. Weight in a distant band can pull a mark far out, and the centre too.", "The U lowers the filled states of the shell that it acts on and raises the empty ones, so these figures depend on its size.", "The shares of the highest filled and the lowest empty state are means over any states that are degenerate with them. Those within 0.3 eV can differ, since a flatter band nearby can outweigh that state.", "The rest of the states lies in shells that aren't named, such as most elements' outer s, or in no orbital, as between the atoms. Most metals' empty p shells aren't projected on, so their neighbours' counts and shares take in part of that weight.", "The remaining notes are on the crystal's structure and ground state.", "In our tests on oxides, the gap in r²SCAN with a U missed measured ones by 0.5 eV on average, and was about as often too wide as too narrow.", "r²SCAN+U+rVV10 can choose the wrong magnetic order, or give one to a crystal that really has none."], "caution": "Some of these results are doubtful; see the notes after them.", "structure": {"cell": {"a": 4.958, "b": 7.272, "c": 9.082, "alpha": 72.37, "beta": 85.72, "gamma": 72.39}, "sites": [["N", "2i", 0.0864, 0.219, 0.5484], ["H", "2i", 0.07, 0.7882, 0.5175], ["H", "2i", 0.1106, 0.1062, 0.652], ["H", "2i", 0.1922, 0.5613, 0.3651], ["H", "2i", 0.1673, 0.4176, 0.6538], ["H", "2i", 0.277, 0.194, 0.4919], ["H", "2i", 0.4602, 0.9494, 0.1695], ["H", "2i", 0.4708, 0.7414, 0.1533], ["Fe", "1a", 0, 0, 0], ["Fe", "1c", 0, 0.5, 0], ["C", "2i", 0.0091, 0.4187, 0.5762], ["O", "2i", 0.2874, 0.9033, 0.8256], ["O", "2i", 0.2483, 0.3133, 0.2056], ["O", "2i", 0.3548, 0.5477, 0.8524], ["O", "2i", 0.343, 0.8613, 0.1746], ["O", "2i", 0.3887, 0.7834, 0.6014], ["S", "2i", 0.4456, 0.7267, 0.77], ["F", "2i", 0.0856, 0.2577, 0.9263]], "relaxed_in": "r²SCAN+U+rVV10 (U = 2.5 eV on Fe)", "starting_structure": "a measured one from the Crystallography Open Database"}, "values": {"filled_shells": {"N 2p": {"electrons_per_atom": 3.7, "centre_eV": -8.77, "lower_mark_eV": -10.2, "upper_mark_eV": -5.6}, "H 1s": {"electrons_per_atom": 0.5, "centre_eV": -7.93, "lower_mark_eV": -10.2, "upper_mark_eV": -4.7}, "Fe 3d": {"electrons_per_atom": 6.2, "centre_eV": -3.14, "lower_mark_eV": -6.3, "upper_mark_eV": -0.3}, "C 2p": {"electrons_per_atom": 2.8, "centre_eV": -6.65, "lower_mark_eV": -9.9, "upper_mark_eV": -4.3}, "O 2p": {"electrons_per_atom": 5.0, "centre_eV": -5.05, "lower_mark_eV": -9.0, "upper_mark_eV": -2.4}, "S 3p": {"electrons_per_atom": 1.2, "centre_eV": -8.03, "lower_mark_eV": -9.0, "upper_mark_eV": -5.4}, "F 2p": {"electrons_per_atom": 5.7, "centre_eV": -5.13, "lower_mark_eV": -6.9, "upper_mark_eV": -3.2}}, "shares_within_0.3_eV_of_the_valence_band_top_percent": {"Fe 3d": 92, "O 2p": 6, "the rest": 1}, "shares_within_0.3_eV_of_the_conduction_band_bottom_percent": {"Fe 3d": 93, "F 2p": 2, "H 1s": 1, "O 2p": 1, "the rest": 3}, "shares_of_the_highest_filled_state_percent": {"Fe 3d": 94, "O 2p": 4, "S 3p": 1, "the rest": 1}, "shares_of_the_lowest_empty_state_percent": {"Fe 3d": 94, "F 2p": 2, "O 2p": 1, "H 1s": 1, "the rest": 2}}, "ground_state": {"method": "r²SCAN+U+rVV10", "program": "our DFT code", "energy_above_hull_meV_per_atom": 52, "magnetic_order": "ferrimagnetic"}, "notes_on_the_results": {"notes": ["What a shell has below the lowest energy that is counted, as in the 2s bands of N, O and F, is left out, so its count can be short. That limit may run through a band here, so the marks and centres of N 2p and H 1s may depend on it.", "The remaining notes are on the crystal's structure and ground state.", "Its opposed Fe moments are equal, as in an antiferromagnet, and it counts as ferrimagnetic only because no symmetry relates their sites.", "The electrons with a U may settle in several states, and this is the lowest that a search found in this cell."]}, "run_times": {"this_property": ["Our DFT code, r²SCAN+U+rVV10 single point with density of states (34 atoms, 72 k-points, 756-point k-mesh for the density of states, spin-polarised): 8.5 min on 16 vCPUs (AMD EPYC)."]}}